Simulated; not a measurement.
{"formula": "Zr2ZnGe", "space_group": "P2_1/m", "property": "Bader charges", "method": {"name": "r²SCAN, with Bader's analysis of the density", "program": "our DFT code", "known_error": "In our tests on over 100 crystals, our DFT code's and VASP's mean charges of an element differed by 0.01 e in the median, and by about 0.3 e at most, in perchlorates, where our DFT code's match a calculation with all the electrons."}, "notes": ["A Bader charge is not an oxidation state: in a salt it's usually smaller, and in an alloy it also counts how the atoms share the space.", "Our own script averages the atoms' charges, and gives any maximum of the density on a bond between two like atoms of a non-metal or metalloid to those atoms.", "Electrons between the atoms, as in an electride, count as an atom's unless the density has a maximum there."], "structure": {"cell": {"a": 5.444, "b": 3.801, "c": 7.766, "beta": 110.01}, "sites": [["Zr", "2e", 0.2118, 0.25, 0.4263], ["Zr", "2e", 0.7188, 0.25, 0.9296], ["Zn", "2e", 0.6253, 0.25, 0.2907], ["Ge", "2e", 0.1337, 0.25, 0.7907]], "relaxed_in": "r²SCAN", "starting_structure": "a calculated one from the Alexandria database"}, "values": {"mean_charges_e": {"Zr": 1.38, "Zn": -1.15, "Ge": -1.61}, "mean_basin_volumes_Å3": {"Zr": 16.2, "Zn": 19.8, "Ge": 23.3}}, "ground_state": {"method": "r²SCAN", "program": "our DFT code", "energy_above_hull_meV_per_atom": 31, "magnetic_order": "none"}, "run_times": {"this_property": ["Our DFT code, r²SCAN single point with Bader charges (8 atoms, 616 k-points): 14 s on 16 vCPUs (AMD EPYC)."]}}